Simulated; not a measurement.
{"step": "MoHO2Cl* → MoO2Cl* + H*", "face": "Mo(110)", "about": "Part of a network of reactions for the thermal atomic layer deposition of Mo on itself. The slab was cut from the crystal at rev-vdW-DF2's lattice (a = 3.149 Å), and is 6.7 Å thick, with its lowest 50% of atoms held. In rev-vdW-DF2's tests of this slab with Cl, CO and an adatom, a finer k-mesh than the energies' moved an energy of adsorption by up to 0.03 eV (1.5%), a wider cell (where the site was the same) by 0.02 eV (0.8%), and more held layers by 0.02 eV (0.9%), where the percentages are of those energies' mean size. ", "method": "Plane-wave PAW DFT in our DFT code. rev-vdW-DF2 made the structures and vibrations, from starts that learned potentials proposed, and r²SCAN+rVV10, optB88-vdW and RPBE are single points on those structures. optB88-vdW is close kin to rev-vdW-DF2, so their agreement shows little, and RPBE has no dispersion, so it binds large fragments too weakly. A star marks what is adsorbed. Each fragment is alone in its cell on a clean face, where a film that grows is crowded and rough. Energies are electronic, with no zero-point energy unless they say so. The slab is Mo64, with its lowest 32 atoms held, in a cell of 1.12 nm² by 25 Å, with a dipole correction. Its k-mesh is 2×2 shifted for structures and 3×3 for energies, which are extrapolated from a Gaussian smearing of 0.2 eV. Each energy had a search for lower electronic states. rev-vdW-DF2's also tested for a magnet, and the other methods have spin only where it found one. Wavenumbers are with the slab held still, so by the reduced mass the stretch of a bond to one of its atoms is too low, by up to about half where that atom is much the lighter. Reactants and products are each at their lowest found, and apart, from runs that aren't among those timed here. Atoms count as bonded within 1.22 times the sum of their covalent radii plus 0.1 Å, and hollows of different stacking aren't told apart.", "search": "The learned potential PET-MAD began 18 scans and 40 guesses with the bonds half made, and refined the lowest, which it also tried at 24 other places. Another learned potential climbed from 32 copies of the lowest tops. DFT tried 4 of the lowest paths, and a lower one may exist. Moves between sites and conformers are taken to be faster than the step. One calculator jumped between all these structures, which is the likely cause of any warning on its trajectory's energy.", "known_errors": ["Against 15 barriers of small molecules on Ru, Rh, Ir and NiAl, derived from measurements (three are those of functionals that match molecular beams, one of them RPBE), the mean absolute error was 0.41 eV (46% of the mean size) in rev-vdW-DF2, 0.50 (55%) in r²SCAN+rVV10, 0.35 (39%) in optB88-vdW and 0.16 (18%) in RPBE. On average rev-vdW-DF2 put the 7 from the gas 0.56 eV (77%) too low, the 5 splittings on the surface 0.29 eV (31%) too low and the 3 recombinations 0.28 eV (22%) too high. In rev-vdW-DF2, 29 differences between them of over 0.2 eV (0.87 on average) were 58% off, and 86% had the right sign. So rev-vdW-DF2 missed our pass mark (0.2 eV and 25%, with differences under 50% off and 85% right in sign). RPBE met it. Trends between faces are barely tested. No measured case had a halogen, a precursor or a large ligand, or was on Mo or a silicide.", "In all 26 whole reactions that were checked against tabulated enthalpies (of metal halides, carbonyls and RuO₄), all four methods put the way from the gaseous precursor to the film too far uphill, by a mean 1.6 to 1.9 eV a molecule (47% to 57% of the mean size). Their spread doesn't show this error, and how it's shared among the steps is unknown.", "A random 162 steps were searched again on PET-MAD alone, about three times as hard and from another seed. In rev-vdW-DF2 its top was over 0.1 eV lower (about 14% of a typical barrier) in 24, and that much higher in 11. Only 10 of the lower ones were converged saddles that lead to the products, and those were at most 0.5 eV lower.", "As a test of the program alone, VASP made r²SCAN+rVV10 single points on the same structures for 1099 steps of smaller fragments without spin. Its barriers differed from our DFT code's by a mean 0.004 eV (0.6% of their mean size), and by at most 0.03."], "outcome": "The top is a saddle that was converged on DFT's forces, with a negative curvature along its mode. DFT relaxations from its two sides gave the structures before and after it. Those could stop at 0.05 eV/Å, so either may be a shelf and no true minimum.", "top_above_the_reactants_eV": {"rev-vdW-DF2": 0.44, "r²SCAN+rVV10": 0.44, "optB88-vdW": 0.46, "RPBE": 0.75, "range": "0.31 eV, 59% of their mean size (0.02 eV without RPBE)"}, "reaction_energy_eV": {"rev-vdW-DF2": -0.22, "r²SCAN+rVV10": -0.26, "optB88-vdW": -0.23, "RPBE": -0.04, "range": "0.22 eV, 117% of their mean size (0.04 eV without RPBE)", "signs": "agree"}, "rates": {"about": "By transition-state theory, at kT/h over the highest in free energy of the top and the two sides, with no tunnelling, diffusion or count of equivalent paths. Where two fragments meet, a constant is per site, and is to be multiplied by both coverages. The adsorbate's atoms vibrate harmonically on a rigid slab, with imaginary modes and those under 50 cm⁻¹ raised to that, which understates the entropy of what is loosely bound.", "°C": [200, 300, 400], "forward": {"rev-vdW-DF2_zero_point_change_to_the_top_eV": -0.06, "rev-vdW-DF2_prefactor_over_the_top_at_300_°C_per_s": "3.0e+12", "log10_rate_constant_per_s": {"rev-vdW-DF2": [8.4, 9.1, 9.7], "r²SCAN+rVV10": [8.4, 9.2, 9.7], "optB88-vdW": [8.2, 9.0, 9.5], "RPBE": [5.1, 6.5, 7.4], "range": [3.3, 2.7, 2.3], "range_without_RPBE": [0.2, 0.2, 0.2]}}, "backward": {"rev-vdW-DF2_zero_point_change_to_the_top_eV": -0.05, "rev-vdW-DF2_prefactor_over_the_top_at_300_°C_per_s": "6.3e+12", "log10_rate_constant_per_s": {"rev-vdW-DF2": [6.3, 7.5, 8.3], "r²SCAN+rVV10": [5.8, 7.1, 8.0], "optB88-vdW": [5.9, 7.2, 8.1], "RPBE": [4.9, 6.3, 7.3], "range": [1.4, 1.2, 1.0], "range_without_RPBE": [0.5, 0.4, 0.3]}}}, "in_rev-vdW-DF2": {"apart": {"MoHO2Cl*": "Mo to 4 Mo; H to 2 Mo; O to 3 Mo (×2)", "MoO2Cl*": "Mo to 4 Mo; Cl to 1 Mo; O to 3 Mo (×2)", "H*": "H to 3 Mo"}, "along_the_path": {"before": {"eV_against_the_top_on_the_structures_mesh": -0.2, "parting_Mo1–H3_Å": 1.84, "bonded": "Mo to 4 Mo; Cl to 2 Mo; H to 1 Mo; O to 3 Mo (×2)"}, "top": {"eV_against_the_top_on_the_structures_mesh": 0.0, "parting_Mo1–H3_Å": 2.32, "bonded": "Mo to 4 Mo; Cl to 2 Mo; H to 2 Mo; O to 3 Mo (×2)"}, "after": {"eV_against_the_top_on_the_structures_mesh": -0.02, "parting_Mo1–H3_Å": 2.72, "bonded": "Mo to 4 Mo; Cl to 2 Mo; H to 3 Mo; O to 3 Mo (×2)"}}, "at_the_top": {"bonds_to_the_slab_Å": {"Mo1–Mo(s)": [2.38, 2.47, 2.85, 3.24], "Cl2–Mo(s)": [2.59, 2.61], "H3–Mo(s)": [1.98, 2.04], "O4–Mo(s)": [2.15, 2.15, 2.16], "O5–Mo(s)": [2.08, 2.13, 2.23]}, "own_bonds_Å": {"Mo1–Cl2": 2.51, "Mo1–O4": 2.14, "Mo1–O5": 2.2}, "bader_charge_e": -2.4, "bader_charges_e": {"Mo1": 0.83, "Cl2": -0.6, "H3": -0.43, "O4": -1.12, "O5": -1.09}, "work_function_eV": {"clean": 4.84, "with_it": 4.54}, "d_band_centre_of_the_bonded_atoms_when_clean_eV": -0.21, "largest_move_of_a_slab_atom_Å": 0.19, "wavenumbers_cm-1": "359i 93 130 147 173 212 259 264 300 331 391 411 453 771 1086", "structure_Å": "Mo1 0.00 0.00 1.86; Cl2 2.46 -0.17 2.33; H3 -1.01 -2.03 1.37; O4 -2.05 0.42 1.42; O5 0.61 2.07 1.45; Mo(s) -2.46 -1.27 0.16; Mo(s) 0.27 -1.44 -0.02; Mo(s) -0.79 1.41 -0.02; Mo(s) 1.98 1.16 0.16; Mo(s) 3.02 -1.38 0.08; Mo(s) -3.45 1.32 0.07; Mo(s) 1.08 3.77 0.09"}}, "run_times": ["a search for a fragment's poses with the learned potential PET-MAD (69 atoms): 968 s on 16 vCPUs (Intel Xeon).", "a search for a step's saddles with the learned potential PET-MAD (69 atoms): 775 s on 16 vCPUs (Intel Xeon).", "rev-vdW-DF2 search for a saddle and its ends in our DFT code, with the learned potential PET-MAD choosing the steps, 2 runs (69 atoms): 337 to 2,293 s each on 16 vCPUs (AMD EPYC, Intel Xeon).", "rev-vdW-DF2 relaxation of a slab in our DFT code (64 atoms): 29 s on 16 vCPUs (AMD EPYC).", "rev-vdW-DF2 single point on a slab in our DFT code, with a search for lower electronic states, 3 runs (64 to 69 atoms): 20 to 325 s each on 16 vCPUs (AMD EPYC).", "r²SCAN+rVV10 single point on a slab in our DFT code, with a search for lower electronic states, 2 runs (64 to 69 atoms): 166 to 544 s each on 16 vCPUs (AMD EPYC, Intel Xeon).", "optB88-vdW single point on a slab in our DFT code, with a search for lower electronic states, 2 runs (64 to 69 atoms): 41 to 96 s each on 16 vCPUs (AMD EPYC, Intel Xeon).", "RPBE single point on a slab in our DFT code, with a search for lower electronic states, 2 runs (64 to 69 atoms): 45 to 68 s each on 16 vCPUs (AMD EPYC).", "searches for saddles and their ends with a learned potential, and not DFT (69 atoms): 13 s on one shared H100.", "rev-vdW-DF2 force constants of an adsorbate by finite differences in our DFT code (69 atoms): 1,180 s on 16 vCPUs (Intel Xeon)."]}